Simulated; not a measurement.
{"formula": "KAgB2Cl8", "space_group": "R-3", "property": "Bader charges", "method": {"name": "r²SCAN, with Bader's analysis of the density", "program": "our DFT code", "known_error": "In our tests on over 100 crystals, our DFT code's and VASP's mean charges of an element differed by 0.01 e in the median, and by about 0.3 e at most, in perchlorates, where our DFT code's match a calculation with all the electrons."}, "notes": ["A Bader charge is not an oxidation state: in a salt it's usually smaller, and in an alloy it also counts how the atoms share the space.", "Our own script averages the atoms' charges, and gives any maximum of the density on a bond between two like atoms of a non-metal or metalloid to those atoms.", "The remaining notes are on the crystal's structure and ground state.", "r²SCAN puts Cu's and Ag's filled d levels too high, so such a compound's gap is typically 1 to 2 eV too narrow, and can close."], "structure": {"cell": {"a": 6.037, "c": 26.548}, "sites": [["K", "3a", 0, 0, 0], ["Ag", "3b", 0, 0, 0.5], ["B", "6c", 0, 0, 0.2521], ["Cl", "6c", 0, 0, 0.3218], ["Cl", "18f", 0.0205, 0.302, 0.7708]], "relaxed_in": "r²SCAN", "starting_structure": "a calculated one from the Alexandria database"}, "values": {"mean_charges_e": {"K": 0.9, "Ag": 0.67, "B": 2.04, "Cl": -0.71}, "mean_basin_volumes_Å3": {"K": 22.3, "Ag": 20.3, "B": 2.5, "Cl": 29.0}}, "ground_state": {"method": "r²SCAN", "program": "our DFT code", "energy_above_hull_meV_per_atom": 17, "magnetic_order": "none"}, "run_times": {"this_property": ["Our DFT code, r²SCAN single point with Bader charges (12 atoms, 196 k-points): 36 s on 4 vCPUs (Intel Xeon)."]}}